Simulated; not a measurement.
{"formula": "AgSn5As4", "space_group": "I4/mmm", "property": "electric field gradients and quadrupole couplings", "method": {"name": "r²SCAN", "program": "dft", "known_error": "In our tests on 74 crystals, 83 quadrupole couplings of various elements lay typically 10% from the measured ones, and within 25% four times in five, though small ones can be far off."}, "notes": ["The gradients are for atoms at rest. Vzz is the tensor's principal value of largest size. A coupling is the size of eQVzz/h, for the isotope's tabulated quadrupole moment Q (Stone, IAEA, INDC(NDS)-0833, 2021). A site's number counts its element's sites in the structure's order.", "Spin–orbit coupling is left out, which can move the gradients at and beside Sn. In our tests it moved some heavy elements' by next to nothing, and Bi's in Bi₂Se₃ by over half.", "The remaining notes are on the crystal's structure and ground state.", "r²SCAN puts grey tin, the reference for Sn, about 0.1 eV per atom too far below white tin, the metal (against the real difference in Mehl et al., arXiv:2010.07168). So a metal's formation energy can be about 0.1 eV too high for each Sn atom, as our fit to measured intermetallics also finds, with a wide scatter. That changes its energy above the hull only where elemental Sn is a competing phase."], "caution": "Some of these results are doubtful; see the notes after them.", "structure": {"cell": {"a": 4.059, "c": 28.984}, "sites": [["Ag", "2a", 0, 0, 0], ["Sn", "2b", 0, 0, 0.5], ["Sn", "4e", 0, 0, 0.1022], ["Sn", "4e", 0, 0, 0.3009], ["As", "4e", 0, 0, 0.1992], ["As", "4e", 0, 0, 0.399]], "relaxed_in": "r²SCAN", "starting_structure": "a calculated one from the Alexandria database"}, "values": {"sites": {"Ag": {"Vzz_1e21_V_per_m2": 2.92, "asymmetry": 0.0}, "Sn1": {"Vzz_1e21_V_per_m2": 9.97, "asymmetry": 0.0}, "Sn2": {"Vzz_1e21_V_per_m2": -2.08, "asymmetry": 0.0}, "Sn3": {"Vzz_1e21_V_per_m2": 1.71, "asymmetry": 0.0}, "As1": {"Vzz_1e21_V_per_m2": -0.93, "asymmetry": 0.0, "Vzz_axis": "along c (towards a neighbouring Sn)", "isotope": "75As", "quadrupole_coupling_size_MHz": 6.98, "highest_NQR_line_MHz": 3.49}, "As2": {"Vzz_1e21_V_per_m2": -3.3, "asymmetry": 0.0, "Vzz_axis": "along c (towards a neighbouring Sn)", "isotope": "75As", "quadrupole_coupling_size_MHz": 24.8, "highest_NQR_line_MHz": 12.4}}}, "ground_state": {"method": "r²SCAN", "program": "dft", "energy_above_hull_meV_per_atom": 77, "magnetic_order": "none"}, "notes_on_the_results": {"notes": ["At As1, a coarser mesh of k-points changes the gradient by 19%.", "At As2, a coarser mesh of k-points changes the gradient by 9%.", "By Löwdin's projections, As1's p orbital along the axis of Vzz holds 1.20 electrons, and the two across it 1.20 each on average; As2's p orbital along the axis of Vzz holds 1.22 electrons, and the two across it 1.18 each on average. These counts move charge from anions to cations, so they compare only between sites with like neighbours, and to about 0.03 electron. In our tests an imbalance of under 0.2 electron followed the gradient poorly.", "At Ag, Sn1, Sn2 and Sn3, a coarser mesh of k-points may change the gradient by up to a quarter, or by 0.04 × 10²¹ V/m² where it is small."]}, "run_times": {"this_property": ["r²SCAN single point with electric field gradients, 2 runs (10 atoms): 12 s (1,024 k-points) and 24 s (1,600 k-points) on 16 vCPUs (Intel Xeon).", "r²SCAN single point (10 atoms, 400 k-points): 37 s on 4 vCPUs (Intel Xeon).", "Together these used 12 vCPU-minutes."]}}